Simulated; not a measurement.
{"formula": "Y4IrPd3", "space_group": "Pmm2", "property": "Mössbauer parameters", "of": {"nucleus": "193Ir"}, "method": {"name": "r²SCAN", "program": "dft", "known_error": "These runs use's own PAW data, which differ from the ground state's."}, "notes": ["Spin–orbit coupling is left out, which can move the gradients at and beside Ir. In our tests it moved some heavy elements' by next to nothing, and Bi's in Bi₂Se₃ by over half."], "values": {"sites": {"Ir": {"isomer_shift_mm_per_s": 2.12, "quadrupole_splitting_mm_per_s": -2.31, "Vzz_1e21_V_per_m2": -14.9, "asymmetry": 0.18, "Vzz_axis": "along b"}}}, "structure": {"cell": {"a": 3.736, "b": 4.492, "c": 10.497}, "sites": [["Y", "1a", 0, 0, 0], ["Y", "1b", 0, 0.5, 0.2661], ["Y", "1c", 0.5, 0, 0.4992], ["Y", "1d", 0.5, 0.5, 0.7831], ["Pd", "1a", 0, 0, 0.718], ["Pd", "1b", 0, 0.5, 0.5518], ["Pd", "1c", 0.5, 0, 0.2252], ["Ir", "1d", 0.5, 0.5, 0.0495]], "relaxed_in": "r²SCAN", "starting_structure": "a guess, made by putting other elements into a known structure and scaling its cell"}, "ground_state": {"method": "r²SCAN", "program": "dft", "energy_above_hull_meV_per_atom": 15, "magnetic_order": "none"}, "notes_on_the_results": {"notes": ["The parameters are for atoms at rest. Velocities are for the γ ray of 73 keV. The splitting has the sign of eQVzz, for the ground level's tabulated quadrupole moment Q of +751 mb (Stone, IAEA, INDC(NDS)-0833, 2021).", "By Löwdin's projections in the DFT code, Ir's d orbitals hold 8.24 electrons, and dxy + dx²−y² − (dxz + dyz)/2 − dz² is 0.00, with z along the axis of Vzz. These counts move charge from anions to cations, so they compare only between sites with like neighbours, and to about 0.03 electron. A positive imbalance makes Vzz more positive, but uneven p orbitals, which aren't counted, often outweigh it.", "The isomer shift is against Ir metal, from the density at the nucleus by a straight line that is fitted to the measured shifts of 7 sites. So few sites make the known error itself unsure, and five of them are complex ions, which we calculated in salts of our own choice."]}, "run_times": {"this_property": ["r²SCAN single point with electric field gradients (8 atoms, 2,244 k-points): 3.9 min on 4 vCPUs (Intel Xeon).", "r²SCAN single point with electric field gradients on a coarser k-mesh as a check (8 atoms, 1,080 k-points): 2.5 min on 4 vCPUs (Intel Xeon).", "r²SCAN single point (8 atoms, 504 k-points): 56 s on 4 vCPUs (Intel Xeon).", "Together these used 29 vCPU-minutes."]}}